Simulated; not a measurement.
{"formula": "ZrAsO4", "space_group": "Cm", "property": "Seebeck coefficient against doping and temperature", "of": {"carriers": "electrons"}, "method": {"name": "Boltzmann equation at a constant relaxation time, on HSE06's bands with spin–orbit coupling, as our own script fitted them to its levels and r²SCAN's", "program": "The DFT code and BoltzTraP2 26.3.1", "known_error": "In our only tests with gaps over 1 eV in r²SCAN, on three oxides and TiCoSb, whose gaps reach 2.2 eV, it fell short of all 14 measured coefficients, typically by a third."}, "notes": ["BoltzTraP2 interpolated the bands from 339 k-points that symmetry leaves distinct, and misses further points near the edges by about 1 meV.", "Each mass is that of one parabolic band with as many electrons and the same conductivity or Seebeck coefficient.", "The values without an axis are for grains of all orientations side by side. In so low a symmetry the axes are the conductivity's principal ones, which are found anew at each doping and temperature.", "While one sign of carrier conducts, the coefficient depends on how the relaxation time changes with energy, and not on its length. The second set of values has scattering in proportion to the density of states, which in doped crystals missed measurements by more, nearly always falling short, and sometimes had the wrong sign.", "The highest power factor is sought among the dopings of 10¹⁷ to 10²¹ per cm³ that give the coefficient the carriers' own sign, and leave the Fermi level within 0.5 eV of the gap.", "Doping only moves the Fermi level in the static crystal's bands, which is crude at 10²¹ per cm³. Phonon drag and polarons are left out, and whether the crystal can be so doped or so heated isn't calculated.", "The remaining notes are on the crystal's structure and ground state.", "The gap in r²SCAN is typically 20 to 30% too narrow, by our tests."], "values": {"net_doping_per_cm3": [1e+18, 1e+19, 1e+20, 1e+21], "seebeck_coefficient_microvolt_per_K": {"300 K": [-605, -408, -221, -82], "600 K": [-704, -506, -311, -130], "900 K": [-749, -551, -353, -161]}, "seebeck_coefficient_with_scattering_by_density_of_states_microvolt_per_K": {"300 K": [-525, -329, -148, -28], "600 K": [-629, -432, -238, -69], "900 K": [-686, -488, -292, -106]}, "seebeck_coefficient_by_axis_microvolt_per_K": {"best conducting": {"300 K": [-606, -409, -222, -80], "600 K": [-703, -505, -309, -128], "900 K": [-745, -547, -349, -155]}, "second": {"300 K": [-605, -408, -220, -73], "600 K": [-697, -499, -303, -120], "900 K": [-740, -542, -344, -151]}, "third": {"300 K": [-596, -400, -221, -133], "600 K": [-749, -551, -358, -184], "900 K": [-803, -605, -408, -216]}}, "conductivity_over_relaxation_time_1e18_per_ohm_m_s": {"300 K": [0.025, 0.25, 2.4, 19], "600 K": [0.019, 0.19, 1.9, 15], "900 K": [0.014, 0.14, 1.4, 12]}, "conductivity_over_relaxation_time_by_axis_1e18_per_ohm_m_s": {"best conducting": {"300 K": [0.039, 0.39, 3.8, 30], "600 K": [0.03, 0.3, 2.9, 24], "900 K": [0.022, 0.22, 2.2, 18]}, "second": {"300 K": [0.03, 0.3, 2.9, 22], "600 K": [0.022, 0.22, 2.2, 17], "900 K": [0.016, 0.16, 1.6, 13]}, "third": {"300 K": [0.0053, 0.052, 0.48, 4.5], "600 K": [0.0047, 0.047, 0.47, 4.7], "900 K": [0.0045, 0.045, 0.45, 4.4]}}, "fermi_level_above_the_conduction_band_bottom_eV": {"300 K": [-0.11, -0.05, 0.02, 0.13], "600 K": [-0.3, -0.18, -0.05, 0.1], "900 K": [-0.51, -0.33, -0.15, 0.05]}, "conductivity_mass_in_electron_masses": {"300 K": [1.1, 1.1, 1.2, 1.5], "600 K": [1.5, 1.5, 1.5, 1.8], "900 K": [2.0, 2.0, 2.0, 2.4]}, "seebeck_mass_in_electron_masses": {"300 K": [2.4, 2.4, 2.5, 2.8], "600 K": [2.6, 2.6, 2.6, 2.5], "900 K": [2.4, 2.4, 2.4, 2.3]}, "highest_power_factor_over_relaxation_time_1e10_W_per_m_K2_s": {"300 K": 14, "600 K": 28, "900 K": 32}, "doping_at_that_power_factor_per_cm3": {"300 K": 4e+20, "600 K": 6e+20, "900 K": 7e+20}, "seebeck_coefficient_at_that_power_factor_microvolt_per_K": {"300 K": -126, "600 K": -170, "900 K": -189}, "gap_of_these_bands_eV": 5.34}, "structure": {"cell": {"a": 8.721, "b": 6.669, "c": 6.525, "beta": 109.68}, "sites": [["Zr", "2a", 0, 0, 0], ["Zr", "2a", 0.4659, 0, 0.1937], ["As", "2a", 0.5447, 0, 0.7677], ["As", "2a", 0.9133, 0, 0.4271], ["O", "2a", 0.0278, 0, 0.689], ["O", "2a", 0.238, 0, 0.1572], ["O", "2a", 0.7157, 0, 0.3925], ["O", "2a", 0.7508, 0, 0.8863], ["O", "4b", 0.4712, 0.3129, 0.2909], ["O", "4b", 0.4924, 0.1815, 0.9395]], "relaxed_in": "r²SCAN", "starting_structure": "a calculated one from the Open Quantum Materials Database"}, "ground_state": {"method": "r²SCAN", "program": "dft", "energy_above_hull_meV_per_atom": 45, "magnetic_order": "none"}, "notes_on_the_results": {"notes": ["The bands are r²SCAN's, corrected by a fit to HSE06's own levels at 67 k-points. Near the edges the fit misses a point that is left out of it by about 18 meV, on average.", "The bands have a gap of 5.34 eV, against a gap of 4.39 eV in r²SCAN with spin–orbit coupling.", "Within 0.3 eV of their bottom, the conduction bands have minima at a point near k = (0.61, 0, −0.22) (2 valleys), at a point near k = (0, 0.36, 0) (2 valleys, in one spin–orbit branch, 0.11 eV higher) and at a point near k = (0, 0.36, 0) (2 valleys, in one spin–orbit branch, 0.13 eV higher). Here k is in the reciprocal axes of the conventional cell. Valleys with a barrier of under 15 meV between them count as one. Where the coupling parts the spins, a valley that is named for a point may lie beside it."]}, "run_times": {"this_property": ["r²SCAN+SOC single point with band energies, 6 runs (12 atoms, 48 k-points): from 7 s (bands at 10 k-points) to 27 s (bands at 108 k-points) on 16 vCPUs, summing to 1.9 min.", "Gaussian-process model of a hybrid's correction to the bands, 5 runs: 2 to 7 s each on 4 vCPUs (AMD EPYC), summing to 20 s.", "HSE06+SOC single point with band energies, 4 runs (12 atoms, 3×3×3 k-mesh, light settings): from 75 s (bands at 13 k-points) to 2.0 min (bands at 18 k-points) on 16 vCPUs (AMD EPYC), summing to 6.5 min.", "BoltzTraP2, band interpolation and Boltzmann transport (12 atoms, 20 bands, 339 irreducible k-points): 12 s on 4 vCPUs (AMD EPYC).", "BoltzTraP2, band interpolation and search for valleys (12 atoms, 20 bands, 339 irreducible k-points): 4 s on 4 vCPUs (AMD EPYC).", "Together these used 2.3 vCPU-hours."]}}